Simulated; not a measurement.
{"series": "Core levels after adsorption of Hf(NMe2)4 on bare HfO₂", "what_changes": "its form and face", "about": "These values are gathered from the members' own records, and the series may have further members that aren't given here. A pair of members is compared in the methods that have both. The methods disagree on it if two put it in opposite orders, each by more than any stated margin, and it's otherwise too close to tell if one is within that margin. Signs are counted likewise. A percentage is null where the mean size is within the margin. Agreement between methods doesn't show that they're right.", "quantities": [{"quantity": "Hf 4f7/2 binding energy from the clean face's vacuum level, in eV", "methods_and_checks": ["Plane-wave PAW DFT in VASP 6.6.1, as the difference of total energies with and without a core hole, corrected on a surface for the hole's periodic images. Each functional takes the same structure, which r²SCAN+rVV10 in our DFT code relaxed, mostly from a learned potential's proposal. Each element's binding energies are tied to one measured line, so the functionals' agreement on their size shows little, and it's their changes between members that test them. The runs have a frozen core, and on our test molecules r²SCAN's 2p shifts of Al, Si, P and S were on average 6 to 7% larger than all-electron PySCF's, by up to 0.6 eV, and some metals' were off by as large a share or more. A small shift whose initial- and final-state parts nearly cancel can be off by a larger one. A member with unlike atoms of an element gives the sort that its note names. Unless the quantity names an element, that atom can be of another element from one member to the next, as the one that binds comes first. Outside metals each face has its own zero, its vacuum level, so a change of binding energy between faces includes that of their potentials, and spectra wouldn't show it as it stands. Members can differ in their site and coverage, and their own records have the known errors."], "members": [{"member": "bare monoclinic HfO₂(-111)", "note": "4f7/2 of Hf in Hf(NMe2)4, bonded to 4 N, and to 2 O of the surface; its sort is unchecked against measurements", "r²SCAN": 20.59, "HSE06": 20.56, "PBEsol": 20.29}, {"member": "bare monoclinic HfO₂(001)", "note": "4f7/2 of Hf in Hf(NMe2)4, bonded to 4 N, and to 2 O of the surface; its own record has a doubt; its sort is unchecked against measurements", "r²SCAN": 21.05, "HSE06": 21.02, "PBEsol": 20.76}], "agreement": {"margin": 0.1, "all methods": {"on_each_member's_sign": {"agree": 2, "disagree": 0}, "on_each_pair's_order": {"agree": 1, "disagree": 0}}, "HSE06 against r²SCAN": {"on_each_member's_sign": {"agree": 2, "disagree": 0}, "on_each_pair's_order": {"agree": 1, "disagree": 0}, "mean_difference": -0.03, "mean_absolute_difference_as_percent_of_the_mean_size": 0.1, "mean_absolute_difference_in_changes_between_members_as_percent_of_their_mean_size": 0.0}, "PBEsol against r²SCAN": {"on_each_member's_sign": {"agree": 2, "disagree": 0}, "on_each_pair's_order": {"agree": 1, "disagree": 0}, "mean_difference": -0.295, "mean_absolute_difference_as_percent_of_the_mean_size": 1.4, "mean_absolute_difference_in_changes_between_members_as_percent_of_their_mean_size": 2.2}}}, {"quantity": "shift from free Hf(NMe2)4's Hf bonded to 4 N, in eV", "methods_and_checks": ["Plane-wave PAW DFT in VASP 6.6.1, as the difference of total energies with and without a core hole, corrected on a surface for the hole's periodic images. Each functional takes the same structure, which r²SCAN+rVV10 in our DFT code relaxed, mostly from a learned potential's proposal. Each element's binding energies are tied to one measured line, so the functionals' agreement on their size shows little, and it's their changes between members that test them. The runs have a frozen core, and on our test molecules r²SCAN's 2p shifts of Al, Si, P and S were on average 6 to 7% larger than all-electron PySCF's, by up to 0.6 eV, and some metals' were off by as large a share or more. A small shift whose initial- and final-state parts nearly cancel can be off by a larger one. A member with unlike atoms of an element gives the sort that its note names. Unless the quantity names an element, that atom can be of another element from one member to the next, as the one that binds comes first. Outside metals each face has its own zero, its vacuum level, so a change of binding energy between faces includes that of their potentials, and spectra wouldn't show it as it stands. Members can differ in their site and coverage, and their own records have the known errors."], "members": [{"member": "bare monoclinic HfO₂(-111)", "note": "4f7/2 of Hf in Hf(NMe2)4, bonded to 4 N, and to 2 O of the surface; counted from free Hf(NMe2)4's Hf bonded to 4 N; its sort is unchecked against measurements", "r²SCAN": 0.39, "HSE06": 0.37, "PBEsol": 0.37}, {"member": "bare monoclinic HfO₂(001)", "note": "4f7/2 of Hf in Hf(NMe2)4, bonded to 4 N, and to 2 O of the surface; counted from free Hf(NMe2)4's Hf bonded to 4 N; its own record has a doubt; its sort is unchecked against measurements", "r²SCAN": 0.85, "HSE06": 0.83, "PBEsol": 0.84}], "agreement": {"margin": 0.1, "all methods": {"on_each_member's_sign": {"agree": 2, "disagree": 0}, "on_each_pair's_order": {"agree": 1, "disagree": 0}}, "HSE06 against r²SCAN": {"on_each_member's_sign": {"agree": 2, "disagree": 0}, "on_each_pair's_order": {"agree": 1, "disagree": 0}, "mean_difference": -0.02, "mean_absolute_difference_as_percent_of_the_mean_size": 3.2, "mean_absolute_difference_in_changes_between_members_as_percent_of_their_mean_size": 0.0}, "PBEsol against r²SCAN": {"on_each_member's_sign": {"agree": 2, "disagree": 0}, "on_each_pair's_order": {"agree": 1, "disagree": 0}, "mean_difference": -0.015, "mean_absolute_difference_as_percent_of_the_mean_size": 2.4, "mean_absolute_difference_in_changes_between_members_as_percent_of_their_mean_size": 2.2}}}, {"quantity": "N 1s binding energy from the clean face's vacuum level, in eV", "methods_and_checks": ["Plane-wave PAW DFT in VASP 6.6.1, as the difference of total energies with and without a core hole, corrected on a surface for the hole's periodic images. Each functional takes the same structure, which r²SCAN+rVV10 in our DFT code relaxed, mostly from a learned potential's proposal. Each element's binding energies are tied to one measured line, so the functionals' agreement on their size shows little, and it's their changes between members that test them. The runs have a frozen core, and on our test molecules r²SCAN's 2p shifts of Al, Si, P and S were on average 6 to 7% larger than all-electron PySCF's, by up to 0.6 eV, and some metals' were off by as large a share or more. A small shift whose initial- and final-state parts nearly cancel can be off by a larger one. A member with unlike atoms of an element gives the sort that its note names. Unless the quantity names an element, that atom can be of another element from one member to the next, as the one that binds comes first. Outside metals each face has its own zero, its vacuum level, so a change of binding energy between faces includes that of their potentials, and spectra wouldn't show it as it stands. Members can differ in their site and coverage, and their own records have the known errors."], "members": [{"member": "bare monoclinic HfO₂(-111)", "note": "1s of N in Hf(NMe2)4, bonded to 2 C and Hf, and to Hf of the surface; its sort is unchecked against measurements", "r²SCAN": 402.83, "HSE06": 402.9, "PBEsol": 403.01}, {"member": "bare monoclinic HfO₂(001)", "note": "1s of N in Hf(NMe2)4, bonded to 2 C and Hf, and to Hf of the surface; its own record has a doubt; its sort is unchecked against measurements", "r²SCAN": 403.18, "HSE06": 403.24, "PBEsol": 403.38}], "agreement": {"margin": 0.1, "all methods": {"on_each_member's_sign": {"agree": 2, "disagree": 0}, "on_each_pair's_order": {"agree": 1, "disagree": 0}}, "HSE06 against r²SCAN": {"on_each_member's_sign": {"agree": 2, "disagree": 0}, "on_each_pair's_order": {"agree": 1, "disagree": 0}, "mean_difference": 0.065, "mean_absolute_difference_as_percent_of_the_mean_size": 0.0, "mean_absolute_difference_in_changes_between_members_as_percent_of_their_mean_size": 2.9}, "PBEsol against r²SCAN": {"on_each_member's_sign": {"agree": 2, "disagree": 0}, "on_each_pair's_order": {"agree": 1, "disagree": 0}, "mean_difference": 0.19, "mean_absolute_difference_as_percent_of_the_mean_size": 0.0, "mean_absolute_difference_in_changes_between_members_as_percent_of_their_mean_size": 5.7}}}, {"quantity": "shift from free Hf(NMe2)4's N bonded to 2 C and Hf, in eV", "methods_and_checks": ["Plane-wave PAW DFT in VASP 6.6.1, as the difference of total energies with and without a core hole, corrected on a surface for the hole's periodic images. Each functional takes the same structure, which r²SCAN+rVV10 in our DFT code relaxed, mostly from a learned potential's proposal. Each element's binding energies are tied to one measured line, so the functionals' agreement on their size shows little, and it's their changes between members that test them. The runs have a frozen core, and on our test molecules r²SCAN's 2p shifts of Al, Si, P and S were on average 6 to 7% larger than all-electron PySCF's, by up to 0.6 eV, and some metals' were off by as large a share or more. A small shift whose initial- and final-state parts nearly cancel can be off by a larger one. A member with unlike atoms of an element gives the sort that its note names. Unless the quantity names an element, that atom can be of another element from one member to the next, as the one that binds comes first. Outside metals each face has its own zero, its vacuum level, so a change of binding energy between faces includes that of their potentials, and spectra wouldn't show it as it stands. Members can differ in their site and coverage, and their own records have the known errors."], "members": [{"member": "bare monoclinic HfO₂(-111)", "note": "1s of N in Hf(NMe2)4, bonded to 2 C and Hf, and to Hf of the surface; counted from free Hf(NMe2)4's N bonded to 2 C and Hf; its sort is unchecked against measurements", "r²SCAN": -0.13, "HSE06": -0.1, "PBEsol": -0.12}, {"member": "bare monoclinic HfO₂(001)", "note": "1s of N in Hf(NMe2)4, bonded to 2 C and Hf, and to Hf of the surface; counted from free Hf(NMe2)4's N bonded to 2 C and Hf; its own record has a doubt; its sort is unchecked against measurements", "r²SCAN": 0.22, "HSE06": 0.24, "PBEsol": 0.25}], "agreement": {"margin": 0.1, "all methods": {"on_each_member's_sign": {"agree": 1, "disagree": 0, "too_close_to_tell": 1}, "on_each_pair's_order": {"agree": 1, "disagree": 0}}, "HSE06 against r²SCAN": {"on_each_member's_sign": {"agree": 1, "disagree": 0, "too_close_to_tell": 1}, "on_each_pair's_order": {"agree": 1, "disagree": 0}, "mean_difference": 0.025, "mean_absolute_difference_as_percent_of_the_mean_size": 14.3, "mean_absolute_difference_in_changes_between_members_as_percent_of_their_mean_size": 2.9}, "PBEsol against r²SCAN": {"on_each_member's_sign": {"agree": 2, "disagree": 0}, "on_each_pair's_order": {"agree": 1, "disagree": 0}, "mean_difference": 0.02, "mean_absolute_difference_as_percent_of_the_mean_size": 11.4, "mean_absolute_difference_in_changes_between_members_as_percent_of_their_mean_size": 5.7}}}, {"quantity": "C 1s binding energy from the clean face's vacuum level, in eV", "methods_and_checks": ["Plane-wave PAW DFT in VASP 6.6.1, as the difference of total energies with and without a core hole, corrected on a surface for the hole's periodic images. Each functional takes the same structure, which r²SCAN+rVV10 in our DFT code relaxed, mostly from a learned potential's proposal. Each element's binding energies are tied to one measured line, so the functionals' agreement on their size shows little, and it's their changes between members that test them. The runs have a frozen core, and on our test molecules r²SCAN's 2p shifts of Al, Si, P and S were on average 6 to 7% larger than all-electron PySCF's, by up to 0.6 eV, and some metals' were off by as large a share or more. A small shift whose initial- and final-state parts nearly cancel can be off by a larger one. A member with unlike atoms of an element gives the sort that its note names. Unless the quantity names an element, that atom can be of another element from one member to the next, as the one that binds comes first. Outside metals each face has its own zero, its vacuum level, so a change of binding energy between faces includes that of their potentials, and spectra wouldn't show it as it stands. Members can differ in their site and coverage, and their own records have the known errors."], "members": [{"member": "bare monoclinic HfO₂(-111)", "note": "1s of C in Hf(NMe2)4, bonded to 3 H and N; the mean of 7 at 290.46 and 1 at 290.84 in r²SCAN; its sort is unchecked against measurements", "r²SCAN": 290.51, "HSE06": 290.51, "PBEsol": 290.51}, {"member": "bare monoclinic HfO₂(001)", "note": "1s of C in Hf(NMe2)4, bonded to 3 H and N; its own record has a doubt; its sort is unchecked against measurements", "r²SCAN": 290.38, "HSE06": 290.39, "PBEsol": 290.37}], "agreement": {"margin": 0.1, "all methods": {"on_each_member's_sign": {"agree": 2, "disagree": 0}, "on_each_pair's_order": {"agree": 1, "disagree": 0}}, "HSE06 against r²SCAN": {"on_each_member's_sign": {"agree": 2, "disagree": 0}, "on_each_pair's_order": {"agree": 1, "disagree": 0}, "mean_difference": 0.005, "mean_absolute_difference_as_percent_of_the_mean_size": 0.0, "mean_absolute_difference_in_changes_between_members_as_percent_of_their_mean_size": 7.7}, "PBEsol against r²SCAN": {"on_each_member's_sign": {"agree": 2, "disagree": 0}, "on_each_pair's_order": {"agree": 1, "disagree": 0}, "mean_difference": -0.005, "mean_absolute_difference_as_percent_of_the_mean_size": 0.0, "mean_absolute_difference_in_changes_between_members_as_percent_of_their_mean_size": 7.7}}}, {"quantity": "shift from free Hf(NMe2)4's C bonded to 3 H and N, in eV", "methods_and_checks": ["Plane-wave PAW DFT in VASP 6.6.1, as the difference of total energies with and without a core hole, corrected on a surface for the hole's periodic images. Each functional takes the same structure, which r²SCAN+rVV10 in our DFT code relaxed, mostly from a learned potential's proposal. Each element's binding energies are tied to one measured line, so the functionals' agreement on their size shows little, and it's their changes between members that test them. The runs have a frozen core, and on our test molecules r²SCAN's 2p shifts of Al, Si, P and S were on average 6 to 7% larger than all-electron PySCF's, by up to 0.6 eV, and some metals' were off by as large a share or more. A small shift whose initial- and final-state parts nearly cancel can be off by a larger one. A member with unlike atoms of an element gives the sort that its note names. Unless the quantity names an element, that atom can be of another element from one member to the next, as the one that binds comes first. Outside metals each face has its own zero, its vacuum level, so a change of binding energy between faces includes that of their potentials, and spectra wouldn't show it as it stands. Members can differ in their site and coverage, and their own records have the known errors."], "members": [{"member": "bare monoclinic HfO₂(-111)", "note": "1s of C in Hf(NMe2)4, bonded to 3 H and N; the mean of 7 at -0.45 and 1 at -0.08 in r²SCAN; counted from free Hf(NMe2)4's C bonded to 3 H and N (the mean of 8 such atoms, at 290.92 eV in r²SCAN, which lie from 290.85 to 290.98); its sort is unchecked against measurements", "r²SCAN": -0.41, "HSE06": -0.43, "PBEsol": -0.38}, {"member": "bare monoclinic HfO₂(001)", "note": "1s of C in Hf(NMe2)4, bonded to 3 H and N; counted from free Hf(NMe2)4's C bonded to 3 H and N (the mean of 8 such atoms, at 290.92 eV in r²SCAN, which lie from 290.85 to 290.98); its own record has a doubt; its sort is unchecked against measurements", "r²SCAN": -0.53, "HSE06": -0.55, "PBEsol": -0.52}], "agreement": {"margin": 0.1, "all methods": {"on_each_member's_sign": {"agree": 2, "disagree": 0}, "on_each_pair's_order": {"agree": 1, "disagree": 0}}, "HSE06 against r²SCAN": {"on_each_member's_sign": {"agree": 2, "disagree": 0}, "on_each_pair's_order": {"agree": 1, "disagree": 0}, "mean_difference": -0.02, "mean_absolute_difference_as_percent_of_the_mean_size": 4.3, "mean_absolute_difference_in_changes_between_members_as_percent_of_their_mean_size": 0.0}, "PBEsol against r²SCAN": {"on_each_member's_sign": {"agree": 2, "disagree": 0}, "on_each_pair's_order": {"agree": 1, "disagree": 0}, "mean_difference": 0.02, "mean_absolute_difference_as_percent_of_the_mean_size": 4.3, "mean_absolute_difference_in_changes_between_members_as_percent_of_their_mean_size": 16.7}}}, {"quantity": "shift from the substrate's own line, of a surface atom that the species has changed, in eV", "methods_and_checks": ["Plane-wave PAW DFT in VASP 6.6.1, as the difference of total energies with and without a core hole, corrected on a surface for the hole's periodic images. Each functional takes the same structure, which r²SCAN+rVV10 in our DFT code relaxed, mostly from a learned potential's proposal. Each element's binding energies are tied to one measured line, so the functionals' agreement on their size shows little, and it's their changes between members that test them. The runs have a frozen core, and on our test molecules r²SCAN's 2p shifts of Al, Si, P and S were on average 6 to 7% larger than all-electron PySCF's, by up to 0.6 eV, and some metals' were off by as large a share or more. A small shift whose initial- and final-state parts nearly cancel can be off by a larger one. A member with unlike atoms of an element gives the sort that its note names. Unless the quantity names an element, that atom can be of another element from one member to the next, as the one that binds comes first. Outside metals each face has its own zero, its vacuum level, so a change of binding energy between faces includes that of their potentials, and spectra wouldn't show it as it stands. Members can differ in their site and coverage, and their own records have the known errors."], "members": [{"member": "bare monoclinic HfO₂(-111)", "note": "4f7/2 of surface Hf bonded to 6 O, and to N of the species; its sort is unchecked against measurements", "r²SCAN": -0.23, "HSE06": -0.22, "PBEsol": -0.23}, {"member": "bare monoclinic HfO₂(001)", "note": "4f7/2 of surface Hf bonded to 5 O, and to N of the species; its own record has a doubt; its sort is unchecked against measurements", "r²SCAN": -0.35, "HSE06": -0.35, "PBEsol": -0.3}], "agreement": {"margin": 0.1, "all methods": {"on_each_member's_sign": {"agree": 2, "disagree": 0}, "on_each_pair's_order": {"agree": 0, "disagree": 0, "too_close_to_tell": 1}}, "HSE06 against r²SCAN": {"on_each_member's_sign": {"agree": 2, "disagree": 0}, "on_each_pair's_order": {"agree": 1, "disagree": 0}, "mean_difference": 0.005, "mean_absolute_difference_as_percent_of_the_mean_size": 1.7, "mean_absolute_difference_in_changes_between_members_as_percent_of_their_mean_size": 8.3}, "PBEsol against r²SCAN": {"on_each_member's_sign": {"agree": 2, "disagree": 0}, "on_each_pair's_order": {"agree": 0, "disagree": 0, "too_close_to_tell": 1}, "mean_difference": 0.025, "mean_absolute_difference_as_percent_of_the_mean_size": 8.6, "mean_absolute_difference_in_changes_between_members_as_percent_of_their_mean_size": 41.7}}}]}